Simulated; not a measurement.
{"formula": "Sm2Ti2O7", "space_group": "Fd-3m", "property": "electronic permittivity and Born charges", "method": {"name": "HSE06 perturbation theory, with the ions held, on the structure from r²SCAN", "program": "our DFT code", "known_error": "In our tests of HSE06 on 19 crystals without moments, the electronic permittivity was typically 2% from the measured one, and at worst 35% too low, but no tested crystal had 4f in the core."}, "notes": ["The indices and the reflectance, at normal incidence, hold well below the gap and above the vibrations, and the polarisability is by Clausius and Mossotti's relation.", "Tensors have x along a and y in the plane of a and b, and a Born tensor is that of the atom at its site's listed position, with a row for each direction of the field. An element's sites are numbered in the structure's order.", "The remaining notes are on the crystal's structure and ground state.", "A real form can lie above another if it is made at high pressure or temperature. DFT can also misrank two forms, as r²SCAN puts rutile above anatase, and hcp Co above bcc.", "Sm is calculated as trivalent, with its 4f electrons held in the core, so their moment and levels are left out. Its PAW file is pslibrary's, regenerated with an added f projector that was set by agreement with VASP.", "Sm's empty 4f level may really lie below the conduction band, and narrow the gap.", "The gap in r²SCAN is usually too narrow, unless a real 4f level lies inside it."], "caution": "Some of these results are doubtful; see the notes after them.", "values": {"electronic_permittivity": 4.96, "refractive_index": 2.23, "principal_refractive_indices": [2.227, 2.227, 2.227], "birefringence": 0.0, "reflectance_below_the_gap": 0.145, "electronic_polarisability_Å3_per_formula_unit": 18.2, "electronic_permittivity_tensor": [[4.96, 0, 0], [0, 4.96, 0], [0, 0, 4.96]], "born_charges_e": [{"site": "Sm", "mean": 4.05, "tensor": [[4.05, 0.09, 0.09], [0.09, 4.05, 0.09], [0.09, 0.09, 4.05]]}, {"site": "Ti", "mean": 6.25, "tensor": [[6.25, -0.09, -0.09], [-0.09, 6.25, -0.09], [-0.09, -0.09, 6.25]]}, {"site": "O1", "mean": -2.77}, {"site": "O2", "mean": -2.97, "tensor": [[-2.4, 0, 0], [0, -3.26, -1.42], [0, -1.42, -3.26]]}]}, "structure": {"origin_choice": 2, "cell": {"a": 10.231}, "sites": [["Sm", "16c", 0, 0, 0], ["Ti", "16d", 0.5, 0.5, 0.5], ["O", "8a", 0.125, 0.125, 0.125], ["O", "48f", 0.4235, 0.125, 0.125]], "relaxed_in": "r²SCAN", "starting_structure": "a calculated one from the Materials Project"}, "ground_state": {"method": "r²SCAN", "program": "our DFT code", "energy_above_hull_meV_per_atom": 28, "magnetic_order_without_4f_moments": "none"}, "notes_on_the_results": {"notes": ["The structure's stability wasn't tested in HSE06. In r²SCAN a vibration at Γ is imaginary, at 35i cm⁻¹.", "The remaining notes are on the crystal's structure and ground state.", "The crystal lies 28 meV per atom above another structure of this formula, one built by analogy with a form of Tm₂Ti₂O₇, in space group P2_1."]}, "run_times": {"this_property": ["Our DFT code, HSE06 single point (22 atoms, 2×2×2 k-mesh): 19 s on 16 vCPUs (Intel Xeon).", "Our DFT code, HSE06 DFPT permittivity and Born charges with their ground state (22 atoms, 2×2×2 k-mesh, 4×4×4 k-mesh for the field's response in a reduced basis, 2×2×2 k-mesh for the exact exchange in that response): 8.4 min on 16 vCPUs (Intel Xeon).", "Together these used 2.3 vCPU-hours."]}}